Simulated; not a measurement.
{"formula": "Y(CN2)F", "space_group": "P2_1/m", "property": "point defect", "of": {"defect": "N on F's site"}, "method": {"name": "r²SCAN supercell at one k-point, searched from several starting structures in PBEsol, relaxed in VASP, given its energies by single points in our DFT code, corrected for its size, and set against HSE06's band edges", "program": "VASP 6.6.1 for the supercells' structures, with our DFT code for their energies, our DFT code for the band edges and the permittivity, and pydefect 0.10.1 for the correction", "known_error": "This sort of defect wasn't checked systematically, but donors' levels deeper than 0.1 eV were 0.4 eV from measured ones on average, and anion vacancies' 0.6 eV; formation energies were 0.5 eV off for Schottky and Frenkel pairs, nearly all in halides, and a like calculation of neutral oxygen vacancies was 0.8 eV off. All those tests but the oxygen vacancies' had VASP's energies for the supercells, and not our DFT code's. The cells weren't relaxed again in our DFT code, which would usually change the energies only slightly. A capture's relaxation and emission peak are more sensitive to that."}, "notes": ["Charges from +2 to −2 were calculated, in a supercell of 80 atoms whose images lie 10.5 Å apart. There, at one mean-value k-point, away from Γ, VASP relaxed 16 defect structures with PBEsol, and then, with r²SCAN, the best at each charge that the defect held. A relaxation stops, often at its first step in the second functional, once it is predicted to gain under 4 meV more in the first or 8 meV in the second, and that gain is counted. One that runs out of steps may have up to 50 meV left. The size correction (after Kumagai and Oba) uses a static permittivity of 8.2 to 13.9 by axis.", "The remaining notes are on the crystal's structure and ground state.", "The gap in r²SCAN is typically 20 to 30% too narrow, by our tests."], "caution": "Some of these results are doubtful; see the notes after them.", "structure": {"cell": {"a": 5.421, "b": 3.504, "c": 6.452, "beta": 97.38}, "sites": [["Y", "2e", 0.1443, 0.25, 0.2687], ["C", "2e", 0.3517, 0.25, 0.8318], ["N", "2e", 0.1381, 0.25, 0.8803], ["N", "2e", 0.5595, 0.25, 0.7831], ["F", "2e", 0.8346, 0.25, 0.4867]], "relaxed_in": "r²SCAN", "starting_structure": "a calculated one from the Alexandria database"}, "values": {"host_band_gap_eV": 4.56, "stable_charges": [2, 1, 0, -1, -2], "transition_levels": [{"charges": "+2/+1", "above_valence_band_eV": 0.16, "below_conduction_band_eV": 4.4}, {"charges": "+1/0", "above_valence_band_eV": 1.39, "below_conduction_band_eV": 3.17}, {"charges": "0/-1", "above_valence_band_eV": 2.43, "below_conduction_band_eV": 2.13}, {"charges": "-1/-2", "above_valence_band_eV": 2.69, "below_conduction_band_eV": 1.87}], "formation_energy_with_fermi_level_at_valence_band_top_eV": {"+2": null, "+1": 1.74, "0": null, "-1": 5.56, "-2": 8.24}, "formation_energy_with_fermi_level_in_mid_gap_eV": 3.13, "growth_for_these_energies": {"chemical_potentials_from_elements_at_0_K_eV": {"N": -0.61, "F": -4.88}, "in_equilibrium_with": ["the phases into which the crystal would decompose, in its place", "elemental C", "solid YF₃ from the Materials Project", "solid Y₂(CN₂)₃ (structure by analogy)", "solid YN from the Materials Project"]}, "unpaired_electrons": {"+2": null, "+1": 1, "0": null, "-1": 1, "-2": 0}, "capture_of_a_carrier": {"charge_before": -1, "captures": "hole", "zero_phonon_line_eV": 2.43, "relaxation_energy_eV": null, "mean_phonon_energy_meV": null, "huang_rhys_factor": null, "classical_barrier_to_nonradiative_capture_eV": null, "emission_peak_if_radiative_eV": null, "emission_width_at_300_K_eV": null}}, "ground_state": {"method": "r²SCAN", "program": "our DFT code", "energy_above_hull_meV_per_atom": 12, "magnetic_order": "none"}, "notes_on_the_results": {"notes": ["Aligned by the mean electrostatic potential, HSE06's valence-band top lies 0.49 eV below r²SCAN's, and its conduction-band bottom 0.32 eV above r²SCAN's, whose gap is 3.75 eV with the supercell's settings. Unless it is said below, a deep level stays put while those edges move, so its depth changes by that edge's shift.", "The formation energies and levels are from single points in our DFT code with r²SCAN, at the same k-point, on the structures that VASP relaxed: the perfect cell's and the defect's at charges of +2, +1, 0, −1 and −2. The elements' energies are our DFT code's too, as the chemical potentials are. The structures, the spins, the orbitals that decide which states count and the relaxation that follows a capture are VASP's. So are r²SCAN's own gap and band edges above, and the energy by which the perfect crystal traps a carrier, which therefore compares only roughly with the energies here.", "At a charge of −2, it has 3 Y at 2.15 Å, 1 N at 2.71 Å and 2 C at 2.86 Å, where F had 3 Y at 2.32 to 2.35 Å, 2 F at 2.50 Å, 1 N at 2.57 Å and 2 C at 2.79 Å (of which 2 F are now 2.71 Å away). At a charge of −1, with one unpaired electron and 80% of the atoms' spin on one N, it has 3 Y at 2.26 Å, 2 F at 2.61 Å, 1 N at 2.66 Å and 2 C at 2.84 Å, where F had 3 Y at 2.32 to 2.35 Å, 2 F at 2.50 Å, 1 N at 2.57 Å and 2 C at 2.79 Å. At a charge of 0, it has 1 N at 1.49 Å and 2 Y at 2.33 Å, where F had 3 Y at 2.32 to 2.35 Å, 2 F at 2.50 Å, 1 N at 2.57 Å and 2 C at 2.79 Å (of which 1 Y is now 3.72 Å away, 2 C are now 3.15 Å away and 2 F are now 3.20 Å away), and lies 1.3 Å off the site. At a charge of +1, with one unpaired electron and 64% of the atoms' spin on one N, it has 1 N at 1.40 Å and 2 Y at 2.54 Å, where F had 3 Y at 2.32 to 2.35 Å, 2 F at 2.50 Å, 1 N at 2.57 Å and 2 C at 2.79 Å (of which 1 Y is now 3.84 Å away, 2 C are now 3.11 Å away and 2 F are now 3.33 Å away), and lies 1.4 Å off the site. At a charge of +2, it has 1 N at 1.30 Å and 2 C at 2.96 Å, where F had 3 Y at 2.32 to 2.35 Å, 2 F at 2.50 Å, 1 N at 2.57 Å and 2 C at 2.79 Å (of which 3 Y are now 2.79 to 3.89 Å away and 2 F are now 3.43 Å away), and lies 1.5 Å off the site.", "By these energies the crystal can't form from F₂ and N₂ at 1000 K and 1 bar (−1.09 eV for F and −1.03 eV for N), so, of the growths that its competing phases allow, the one that needs the least of those gases is taken, whether or not it is the best. These energies put the crystal 12 meV per atom above its competing phases of other formulas, which is within the functional's error, so it is taken as level with them, which narrows the chemical potentials' range or fixes them.", "At a charge of −1 the defect can capture a hole from the valence-band top, which frees 2.43 eV. The energy that the atoms then give to phonons is uncertain, since before they move the captured carrier may lie partly in a band, so it isn't given, and nor is what follows from it. Any error in HSE06's gap passes into these energies. The hole is taken from its band's edge, though by this method it first traps itself in this crystal, by 0.30 eV, which would lower the zero-phonon line by as much.", "That near the valence-band top, and at so high a charge, (+2/+1) may not lie in the gap at all, given the error of the correction for the cell's size.", "With the Fermi level near enough to the conduction-band bottom its energy is below zero, so it would form until it had pushed the Fermi level back.", "The level (+2/+1) lies inside r²SCAN's own valence band, and would leave the gap if it moved with that edge to HSE06's. By this method, the last hole at a charge of +2 is bound hardly more deeply, if at all, than one that traps itself in the perfect crystal, which gains 0.30 eV with its self-interaction avoided. So it may belong or pass to the host, and that charge may not be stable. Only the nearest neighbours are listed, so longer bonds may be left out. HSE06 often makes so wide a gap too narrow, by a few tenths of an eV or, in the widest, by over 2 eV, so levels may lie further from one edge or both than is given, and one just inside the true gap may be missed. The edges' error also passes into the formation energies of charged states, and of those with a shallow or localised carrier.", "With two or more holes, this defect may have a lower structure than the search found, since the atoms around it can then bond or move in more ways than were tried. So the values that this is likeliest to change aren't given, and the others are for the structures that were found."]}, "run_times": {"this_property": ["Our DFT code, r²SCAN single point (10 atoms, 80 k-points): 6 s on 4 vCPUs (Intel Xeon).", "Our DFT code, HSE06 single point with band energies (10 atoms, 48 k-points, bands at 1 k-point): 19 s on 16 vCPUs (AMD EPYC).", "Our DFT code, r²SCAN single point with band energies (10 atoms, 160 k-points, bands at 4 k-points): 9 s on 4 vCPUs (Intel Xeon).", "Our DFT code, r²SCAN DFPT Γ-point phonons, permittivity and Born charges with their ground state (10 atoms, 80 k-points, further k-points of its own for the field's response): 14 s on 16 vCPUs (AMD EPYC).", "pydefect, finite-size charge corrections, 18 runs: 1 to 4 s each on 4 vCPUs, summing to 48 s.", "Our DFT code, r²SCAN single point, 6 runs (80 atoms, 1 k-point): from 20 s (charged cell) to 36 s (spin-polarised, charged cell) on 4 vCPUs (Intel Xeon), summing to 2.6 min.", "Its runs, timed or not, include those on the perfect crystal, and any on an element, but not those behind its hull of competing phases."]}}